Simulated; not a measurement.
{"formula": "CaY2Au2", "space_group": "P4/mbm", "property": "Mössbauer parameters", "of": {"nucleus": "197Au"}, "method": {"name": "r²SCAN", "program": "dft", "known_error": "Those of linear gold(I) were 11 to 38% too small, and those of square-planar gold(III) up to 1.9 mm/s off, most of all where the measured one is near zero."}, "notes": ["Spin–orbit coupling is left out, which can move the gradients at and beside Au. In our tests it moved some heavy elements' by next to nothing, and Bi's in Bi₂Se₃ by over half.", "The line was fitted to shifts from −1.47 to +2.45 mm/s, so one outside that range may be further off."], "values": {"sites": {"Au": {"isomer_shift_mm_per_s": null, "quadrupole_splitting_mm_per_s": -1.85, "Vzz_1e21_V_per_m2": -16.4, "asymmetry": 0.64, "Vzz_axis": "at right angles to c (towards a neighbouring Au)"}}}, "structure": {"cell": {"a": 8.224, "c": 3.817}, "sites": [["Ca", "2a", 0, 0, 0], ["Y", "4h", 0.1546, 0.6546, 0.5], ["Au", "4g", 0.3613, 0.8613, 0]], "relaxed_in": "r²SCAN", "starting_structure": "a calculated one from the Alexandria database"}, "ground_state": {"method": "r²SCAN", "program": "dft", "energy_above_hull_meV_per_atom": 40, "magnetic_order": "none"}, "notes_on_the_results": {"notes": ["The parameters are for atoms at rest. Velocities are for the γ ray of 77.3 keV. The splitting has the sign of eQVzz, for the ground level's tabulated quadrupole moment Q of +547 mb (Stone, IAEA, INDC(NDS)-0833, 2021).", "At Au the isomer shift comes out as +6.75 mm/s.", "By Löwdin's projections in the DFT code, Au's d orbitals hold 9.59 electrons, and dxy + dx²−y² − (dxz + dyz)/2 − dz² is +0.01, with z along the axis of Vzz. These counts move charge from anions to cations, so they compare only between sites with like neighbours, and to about 0.03 electron. A positive imbalance makes Vzz more positive, but uneven p orbitals, which aren't counted, often outweigh it.", "The isomer shift is against a source in Pt, from the density at the nucleus by a straight line that is fitted to the measured shifts of 12 sites. It misses those by nearly a fifth of their range, so the shift isn't given as a value."]}, "run_times": {"this_property": ["r²SCAN single point with electric field gradients (10 atoms, 1,470 k-points): 61 s on 4 vCPUs (Intel Xeon).", "r²SCAN single point with electric field gradients on a coarser k-mesh as a check (10 atoms, 704 k-points): 43 s on 4 vCPUs (Intel Xeon).", "r²SCAN single point (10 atoms, 350 k-points): 22 s on 4 vCPUs (AMD EPYC).", "Together these used 8.4 vCPU-minutes."]}}